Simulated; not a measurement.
{"material": "amorphous SiO₂/largely crystalline HfO₂ with an oxide layer of 50% Ta and 50% Zr, at 10.9×10¹⁴ cations/cm²", "family": "thinner and thicker dipole layers between amorphous silica and largely crystalline hafnia", "design": {"dopant": "Ta", "codopant": "Zr", "share": 50, "cations": 12}, "added_cations_1e14_per_cm2": {"Ta": 5.44, "Zr": 5.44}, "method": "Learned potentials made this structure. NEP89 quenched the two films, and PET-MAD relaxed them, and then, with every mass set to 25 u, melted the middle of the stack at 5000 K, held it at 3200 K for 4.5 ps, cooled it to 1400 K in 9 ps and then to 100 K, and relaxed it. r²SCAN at 500 eV (PAW, Γ point, dipole correction) then relaxed it for up to 12 steps, towards 0.12 eV/Å. Atoms tagged 0 stayed where the potentials put them, and those tagged 2 moved as one body. The undoped stacks' and crystalline oxides' values were calculated beforehand in the DFT code, with the same PAW files. A threshold shift is the vacuum step of a blank, which is the same stack with a layer of HfO₂, less this stack's. The blank's layer has as many cations as this one. What HSE06 adds to the blank is taken from a blank with eight. No cell was tested for whether bonds still join the silica to the hafnia.", "check_against_measurements": "At this dose the method failed its check. With La, Al and Y, mean shifts from the blank were 0.37 V off, where predicting no shift gives 0.29, though the three came out in the measured order. From the stack with no layer, which wasn't the check's zero, they were 0.20 V off. The measured values were interpolated or scaled from other doses, and the other elements and quantities are unchecked at this one. Measured with Ta alone, in other stacks: about +0.1 V from a cap of unknown dose (Sato et al., VLSI Symposium 2008). No measured shift was compared for Zr.", "limits": "There is no silicon channel, gate metal or fixed charge, and the layer was put at the interface by hand. The potentials have no explicit long-range electrostatics. PET-MAD's energies favour large dipoles more than r²SCAN's do, so it probably exaggerates differences between layers. The slab's free faces can set its gap. The melt's height is fixed by an assumed volume for each oxide, which the added thickness mostly repeats.", "note": "This is one small glass. Its step scatters from glass to glass by 0.6 to 1.2 V, depending on the layer, so only the mean of many is a prediction. A state's shares are as the DFT code divides it among the atoms, and another division would give other shares.", "zero_of_the_shifts": "The blank only adds HfO₂ to HfO₂, which should shift nothing, yet its vacuum step lies 0.41 ± 0.05 V from that of the stack with no layer, for an unknown cause. So the zero of these shifts is unsure by about that much, and those from the blank were mostly more negative than the measured ones. This layer's mean shift is negative from the blank and positive from the stack with no layer, so the calculation doesn't show which way it moves a threshold.", "threshold_shift_of_all_cells_V": {"mean": -0.177, "standard_error": 0.065, "cells": 128, "mean_from_the_stack_with_no_layer": 0.232}, "r2SCAN": {"vacuum_step_hafnia_less_silica_eV": -1.067, "slab_gap_eV": 3.972, "highest_filled_state_shares": {"O": 0.95, "Si": 0.0, "Hf": 0.04, "Zr": 0.0, "Ta": 0.0}, "lowest_empty_state_shares": {"O": 0.35, "Si": 0.0, "Hf": 0.06, "Zr": 0.18, "Ta": 0.41}, "threshold_shift_V": -1.062, "largest_force_left_eV_per_angstrom": 0.08, "dopants": {"Ta": {"effective_coordination_number": 4.59, "oxygen_bond_angstrom": 1.908, "share_of_its_oxygens_on_Si": 0.34, "share_of_its_oxygens_on_Hf": 0.34}, "Zr": {"effective_coordination_number": 5.44, "oxygen_bond_angstrom": 2.095, "share_of_its_oxygens_on_Si": 0.21, "share_of_its_oxygens_on_Hf": 0.36}}, "Si_O_Si_bridges": 41, "oxygens_on_one_Si": 14, "O_O_bonds": 0}, "structure_from_the_learned_potentials": {"cell_angstrom": [10.5, 10.5, 31.0], "elements": "O Si O O O O O O O O O O O Si Si Si O O Si Si O O O O Si Si O Si Si O Si O Si O O O O Si O Si Si O O O Si O O O O O Si O O O O O O O Si O Si O Si O O Si Si Si Si O O O O Hf O O O Hf O O O Hf O O Hf O O Hf Hf O O Hf O O O O Hf O O O O Hf Hf O Hf O Hf Hf O Hf O O O Hf O O Hf O O Hf O O O Hf Hf O Hf O O O O Hf Hf O O Hf O O O O O Hf O O O Zr Zr O O O O O O Zr O O O Ta Ta Ta Zr O O O O O O O O Ta Ta O O O O O O O Zr Zr O O Ta", "tags": "100110001110111100110010000011100110110001111101011010011110000111001100121121222111221122211111122121222221211212221121221121112212211221112221111111111111111111111111111111111111111", "positions_angstrom": [[4.961, 7.162, 14.341], [8.002, 7.991, 6.241], [7.133, 3.147, 7.612], [7.697, 6.693, 9.627], [1.758, 6.542, 10.956], [8.863, 3.274, 5.704], [6.727, 7.056, 5.854], [1.797, 2.548, 8.691], [2.482, 8.512, 12.655], [4.696, 4.876, 12.868], [2.984, 0.512, 13.406], [3.029, 1.208, 6.777], [0.089, 7.572, 12.743], [7.283, 0.468, 10.901], [9.258, 1.937, 14.802], [4.106, 4.839, 17.071], [7.755, 9.486, 5.58], [6.931, 1.698, 5.355], [4.64, 4.279, 11.348], [2.593, 10.05, 12.16], [6.109, 5.636, 7.987], [7.339, 0.576, 7.716], [0.662, 4.445, 9.768], [2.779, 5.827, 8.593], [5.842, 5.8, 6.4], [6.678, 1.872, 8.482], [9.803, 2.257, 8.16], [6.895, 0.259, 6.157], [4.798, 9.288, 9.808], [9.2, 5.201, 16.408], [1.635, 7.17, 12.453], [10.271, 7.116, 8.372], [10.006, 3.238, 6.842], [2.309, 6.111, 13.514], [5.044, 2.748, 11.683], [5.298, 10.439, 6.159], [5.666, 5.18, 10.482], [6.199, 2.287, 12.756], [10.113, 4.796, 7.287], [2.876, 5.554, 6.993], [8.895, 7.682, 9.031], [7.207, 1.831, 9.986], [2.35, 3.201, 15.035], [6.306, 9.883, 10.168], [9.187, 7.483, 11.908], [8.208, 0.833, 15.299], [8.03, 8.326, 7.826], [3.156, 4.341, 10.732], [1.516, 6.285, 6.408], [6.629, 0.79, 12.334], [10.197, 0.944, 11.795], [4.183, 9.732, 8.325], [8.864, 0.192, 11.204], [0.881, 2.665, 6.192], [4.234, 6.1, 6.269], [9.405, 8.238, 10.468], [1.055, 0.037, 11.716], [3.709, 9.863, 10.917], [2.059, 5.286, 9.974], [3.01, 3.944, 6.8], [10.464, 6.344, 6.948], [6.355, 4.455, 5.585], [4.367, 0.51, 7.363], [8.303, 3.294, 14.765], [10.464, 2.193, 10.783], [6.124, 6.357, 9.448], [2.219, 2.569, 7.111], [7.271, 3.165, 5.999], [0.366, 2.857, 9.385], [5.131, 7.665, 9.687], [9.401, 7.14, 5.942], [5.075, 1.674, 8.265], [6.597, 6.75, 16.408], [9.241, 10.034, 25.217], [0.643, 10.087, 21.683], [3.23, 8.881, 17.429], [5.741, 8.571, 23.823], [9.254, 5.939, 21.537], [2.241, 0.794, 23.637], [2.242, 3.319, 23.825], [7.492, 0.828, 25.593], [5.915, 5.175, 21.688], [2.214, 9.918, 19.658], [0.328, 2.102, 22.04], [7.49, 7.452, 24.113], [3.989, 6.078, 25.584], [7.058, 1.282, 19.606], [0.516, 3.37, 20.432], [2.241, 10.036, 25.218], [3.992, 8.886, 25.644], [9.239, 0.788, 23.634], [5.795, 1.091, 21.298], [0.834, 5.595, 17.545], [3.934, 4.686, 21.592], [9.406, 2.184, 19.952], [4.39, 1.128, 19.45], [9.327, 0.802, 21.472], [3.991, 0.828, 25.588], [2.241, 8.569, 23.826], [3.955, 7.283, 22.013], [5.742, 6.045, 23.632], [2.283, 6.006, 21.411], [3.991, 2.203, 24.118], [9.241, 3.314, 23.828], [5.741, 4.787, 25.214], [7.488, 3.638, 25.643], [3.99, 7.454, 24.115], [3.726, 3.238, 20.061], [7.49, 8.886, 25.64], [5.562, 8.309, 21.258], [5.807, 3.365, 20.455], [0.492, 3.635, 25.643], [7.567, 1.838, 22.063], [5.742, 10.037, 25.217], [9.243, 8.565, 23.825], [0.488, 6.076, 25.593], [0.532, 8.656, 20.236], [3.984, 2.001, 21.954], [9.244, 6.038, 23.632], [2.514, 0.484, 21.458], [2.235, 6.042, 23.634], [3.992, 3.637, 25.643], [0.326, 8.314, 17.914], [2.277, 7.11, 17.638], [0.49, 7.449, 24.118], [0.462, 4.847, 21.793], [7.688, 3.256, 19.459], [2.024, 7.204, 19.694], [0.492, 8.885, 25.645], [7.49, 6.079, 25.585], [6.947, 9.827, 21.183], [2.241, 4.786, 25.216], [7.49, 2.201, 24.119], [7.301, 7.131, 22.021], [0.636, 7.384, 21.963], [0.491, 2.2, 24.117], [5.741, 3.32, 23.823], [2.843, 5.443, 16.146], [7.97, 8.053, 12.799], [7.94, 7.914, 18.284], [5.744, 0.794, 23.636], [9.241, 4.786, 25.217], [0.489, 0.826, 25.589], [8.94, 5.854, 11.792], [5.846, 2.127, 14.334], [7.337, 4.527, 16.236], [7.461, 9.87, 19.071], [1.384, 7.529, 15.678], [9.357, 9.922, 19.882], [7.479, 5.678, 14.194], [6.138, 9.558, 14.679], [7.352, 3.012, 17.481], [7.32, 5.338, 18.414], [9.496, 6.194, 18.195], [4.32, 6.279, 17.872], [2.135, 4.549, 19.907], [9.866, 1.566, 13.29], [6.27, 6.981, 18.289], [6.241, 0.603, 15.616], [3.327, 0.127, 18.169], [2.451, 1.25, 15.251], [4.008, 3.641, 18.07], [0.835, 10.345, 15.327], [10.482, 2.459, 15.752], [5.66, 8.676, 19.198], [7.435, 3.329, 12.39], [4.338, 9.962, 21.556], [5.723, 6.413, 20.16], [4.314, 0.746, 16.248], [8.593, 4.619, 13.174], [0.144, 8.793, 16.032], [10.36, 4.658, 13.9], [8.938, 8.286, 15.481], [2.061, 2.036, 20.179], [7.809, 4.553, 21.34], [2.056, 1.124, 17.366], [9.575, 7.178, 20.032], [5.119, 4.643, 15.798], [0.741, 4.358, 15.663], [7.11, 7.789, 14.594], [6.721, 10.432, 17.286], [9.567, 4.622, 19.485], [3.968, 5.693, 14.346]]}, "structure_after_r2SCAN": {"cell_angstrom": [10.5, 10.5, 31.0], "elements": "O Si O O O O O O O O O O O Si Si Si O O Si Si O O O O Si Si O Si Si O Si O Si O O O O Si O Si Si O O O Si O O O O O Si O O O O O O O Si O Si O Si O O Si Si Si Si O O O O Hf O O O Hf O O O Hf O O Hf O O Hf Hf O O Hf O O O O Hf O O O O Hf Hf O Hf O Hf Hf O Hf O O O Hf O O Hf O O Hf O O O Hf Hf O Hf O O O O Hf Hf O O Hf O O O O O Hf O O O Zr Zr O O O O O O Zr O O O Ta Ta Ta Zr O O O O O O O O Ta Ta O O O O O O O Zr Zr O O Ta", "tags": "100110001110111100110010000011100110110001111101011010011110000111001100121121222111221122211111122121222221211212221121221121112212211221112221111111111111111111111111111111111111111", "positions_angstrom": [[4.985, 7.207, 14.159], [8.002, 7.991, 6.241], [7.133, 3.147, 7.612], [7.694, 6.71, 9.635], [1.728, 6.577, 10.902], [8.863, 3.274, 5.704], [6.727, 7.056, 5.854], [1.797, 2.548, 8.691], [2.507, 8.523, 12.606], [4.728, 4.838, 12.796], [3.027, 0.549, 13.306], [3.029, 1.208, 6.777], [0.108, 7.625, 12.718], [7.313, 0.454, 10.873], [9.314, 1.976, 14.712], [4.157, 4.856, 16.911], [7.755, 9.486, 5.58], [6.931, 1.698, 5.355], [4.629, 4.257, 11.281], [2.619, 10.057, 12.098], [6.109, 5.636, 7.987], [7.339, 0.576, 7.716], [0.648, 4.455, 9.748], [2.779, 5.827, 8.593], [5.842, 5.8, 6.4], [6.678, 1.872, 8.482], [9.803, 2.257, 8.16], [6.895, 0.259, 6.157], [4.824, 9.284, 9.79], [9.241, 5.256, 16.203], [1.644, 7.193, 12.403], [10.271, 7.116, 8.372], [10.006, 3.238, 6.842], [2.315, 6.096, 13.417], [5.038, 2.721, 11.576], [5.298, 10.439, 6.159], [5.652, 5.169, 10.434], [6.212, 2.313, 12.653], [10.113, 4.796, 7.287], [2.876, 5.554, 6.993], [8.895, 7.682, 9.031], [7.232, 1.823, 9.97], [2.392, 3.255, 14.896], [6.334, 9.871, 10.142], [9.228, 7.513, 11.847], [8.271, 0.861, 15.204], [8.03, 8.326, 7.826], [3.128, 4.346, 10.718], [1.516, 6.285, 6.408], [6.657, 0.802, 12.294], [10.231, 0.933, 11.743], [4.183, 9.732, 8.325], [8.892, 0.187, 11.169], [0.881, 2.665, 6.192], [4.234, 6.1, 6.269], [9.442, 8.285, 10.422], [1.083, 0.026, 11.643], [3.742, 9.867, 10.884], [2.041, 5.296, 9.961], [3.01, 3.944, 6.8], [10.464, 6.344, 6.948], [6.355, 4.455, 5.585], [4.367, 0.51, 7.363], [8.348, 3.318, 14.614], [10.482, 2.201, 10.76], [6.126, 6.363, 9.438], [2.219, 2.569, 7.111], [7.271, 3.165, 5.999], [0.364, 2.867, 9.368], [5.135, 7.664, 9.676], [9.401, 7.14, 5.942], [5.075, 1.674, 8.265], [6.631, 6.788, 16.23], [9.351, 10.087, 24.982], [0.74, 10.159, 21.455], [3.334, 8.894, 17.22], [5.851, 8.624, 23.589], [9.337, 5.993, 21.309], [2.351, 0.846, 23.402], [2.352, 3.372, 23.59], [7.601, 0.88, 25.358], [6.002, 5.187, 21.483], [2.338, 9.938, 19.465], [0.404, 2.182, 21.808], [7.6, 7.505, 23.878], [4.099, 6.131, 25.35], [7.166, 1.311, 19.404], [0.608, 3.429, 20.199], [2.351, 10.089, 24.983], [4.102, 8.939, 25.41], [9.349, 0.841, 23.399], [5.899, 1.132, 21.09], [0.872, 5.655, 17.356], [4.021, 4.725, 21.376], [9.515, 2.228, 19.701], [4.483, 1.151, 19.265], [9.43, 0.865, 21.237], [4.101, 0.881, 25.353], [2.351, 8.622, 23.591], [4.051, 7.327, 21.782], [5.852, 6.098, 23.397], [2.376, 6.055, 21.179], [4.101, 2.256, 23.883], [9.351, 3.367, 23.594], [5.851, 4.84, 24.979], [7.598, 3.691, 25.408], [4.099, 7.507, 23.88], [3.809, 3.274, 19.864], [7.6, 8.939, 25.405], [5.666, 8.351, 21.074], [5.899, 3.403, 20.23], [0.602, 3.688, 25.408], [7.678, 1.904, 21.826], [5.852, 10.09, 24.982], [9.352, 8.618, 23.59], [0.598, 6.129, 25.358], [0.628, 8.72, 20.022], [4.09, 2.049, 21.73], [9.354, 6.09, 23.398], [2.631, 0.521, 21.238], [2.345, 6.095, 23.4], [4.102, 3.69, 25.408], [0.405, 8.389, 17.696], [2.341, 7.158, 17.438], [0.6, 7.502, 23.884], [0.562, 4.912, 21.548], [7.782, 3.286, 19.25], [2.109, 7.256, 19.476], [0.602, 8.938, 25.41], [7.6, 6.132, 25.35], [7.055, 9.866, 20.979], [2.35, 4.839, 24.982], [7.6, 2.254, 23.884], [7.432, 7.188, 21.79], [0.738, 7.447, 21.736], [0.601, 2.253, 23.882], [5.851, 3.373, 23.588], [2.894, 5.48, 16.009], [7.974, 8.089, 12.667], [7.997, 7.938, 18.096], [5.854, 0.847, 23.401], [9.351, 4.838, 24.982], [0.599, 0.878, 25.354], [9.022, 5.892, 11.686], [5.873, 2.204, 14.235], [7.379, 4.565, 16.061], [7.553, 9.902, 18.888], [1.439, 7.559, 15.47], [9.455, 9.972, 19.658], [7.524, 5.7, 14.031], [6.181, 9.603, 14.552], [7.413, 3.026, 17.277], [7.368, 5.361, 18.2], [9.536, 6.249, 17.986], [4.382, 6.281, 17.726], [2.239, 4.6, 19.665], [9.922, 1.57, 13.221], [6.321, 7.017, 18.119], [6.3, 0.655, 15.478], [3.448, 0.142, 17.967], [2.485, 1.307, 15.131], [4.079, 3.618, 17.861], [0.874, 10.397, 15.155], [10.524, 2.526, 15.658], [5.734, 8.715, 19.014], [7.432, 3.354, 12.254], [4.451, 10.004, 21.36], [5.829, 6.448, 19.974], [4.359, 0.79, 16.096], [8.626, 4.624, 13.022], [0.191, 8.823, 15.818], [10.398, 4.654, 13.737], [8.967, 8.288, 15.322], [2.152, 2.078, 19.982], [7.902, 4.595, 21.128], [2.115, 1.109, 17.216], [9.678, 7.228, 19.808], [5.173, 4.693, 15.641], [0.787, 4.428, 15.497], [7.127, 7.825, 14.458], [6.727, 10.454, 17.139], [9.63, 4.678, 19.271], [4.006, 5.732, 14.222]]}, "run_times": ["melt and quench of 2 cells with the learned potential PET-MAD, 64 runs (183 atoms): 2,191 to 5,471 s each on 4 vCPUs (AMD EPYC, Intel Xeon).", "r²SCAN relaxation, 128 runs (183 atoms): 156 to 1,100 s each on 16 vCPUs (AMD EPYC, Intel Xeon).", "HSE06 single point, 4 runs (183 atoms): 549 to 808 s each on 16 vCPUs (AMD EPYC)."]}